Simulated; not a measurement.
{"formula": "Fe2TiO4", "space_group": "Imma", "property": "relaxed structure and ground state", "method": {"name": "AM05", "program": "VASP 6.6.1", "in_general": "The crystal is relaxed with density functional theory in VASP, a plane-wave PAW code, using AM05, a GGA functional, with spin. DFT starts from a learned potential's guess (PET-MAD or PET-OMat) where that lies near the starting structure, and from the starting structure too where the guess goes far. A few collinear magnetic orders are tried wherever a moment survives, and the relaxation keeps the starting symmetry unless such an order lowers it. All this is at 0 K, for perfectly ordered crystals, without zero-point energy, spin–orbit coupling, a Hubbard U or long-range dispersion forces. VASP gives the energies, forces and stresses, and our own optimiser moves the atoms and the cell, with the stress corrected for the finite cutoff.", "caveats": ["The ground state's runs didn't search the filling of the open d or f shell, so a state of lower energy, perhaps with a gap, may have been missed.", "The real crystal is a cubic inverse spinel, with Ti and Fe mixed on the octahedral sites. This is an ordered model of it, in Imma, whose a and b axes lie at 45° to the cube's."]}, "values": {"volume_Å3_per_atom": 10.36, "density_g_per_cm3": 5.12, "band_gap_eV": 0.0, "magnetic_order": "ferrimagnetic", "net_spin_moment_μB_per_formula_unit": 0.27, "largest_atomic_spin_moment_μB": 3.06}, "structure": {"cell": {"a": 5.771, "b": 5.968, "c": 8.422}, "sites": [["Fe", "4c", 0.25, 0.25, 0.25], ["Fe", "4e", 0, 0.25, 0.6369], ["Ti", "4a", 0, 0, 0], ["O", "8h", 0, 0.0093, 0.2364], ["O", "8i", 0.2339, 0.25, 0.0031]], "relaxed_in": "AM05", "starting_structure": "a guess, made by putting its elements into the structure of NiFe2O4 from the Materials Project", "before_relaxation": {"space_group": "Imma", "cell": {"a": 6.054, "b": 6.057, "c": 8.507}, "sites": [["Fe", "4c", 0.25, 0.25, 0.25], ["Fe", "4e", 0, 0.25, 0.6225], ["Ti", "4a", 0, 0, 0], ["O", "8h", 0, 0.0135, 0.2477], ["O", "8i", 0.2404, 0.25, 0.0084]]}}, "notes_on_the_results": {"notes": ["Relaxed Fe₂TiO₄: space group Imma, 14 atoms in the primitive cell, 10.36 Å³ per atom, 5.12 g/cm³", "Neighbours: Fe1 has 6 O (4 at 2.04 and 2 at 2.08 Å) [FeO₆ octahedron, angles 85 to 95°]. Fe2 has 4 O (2 at 1.88 and 2 at 1.94 Å) [FeO₄ tetrahedron]. Ti has 6 O (2 at 1.99 and 4 at 2.01 Å) [TiO₆ octahedron, angles 84 to 96°]. O1 has 3 Fe (1 at 1.88 and 2 at 2.04 Å) and 1 Ti at 1.99 Å. O2 has 2 Fe at 1.94 and 2.08 Å and 2 Ti at 2.01 Å. The shortest Fe–Fe distance is 2.89 Å, Fe–Ti 2.96 Å and Ti–Ti 2.98 Å.", "DFT ends in this structure both from the starting structure and from a learned potential's guess.", "Elemental O couldn't be calculated in AM05, so there is no formation energy.", "Magnetism: ferrimagnetic, with a net moment of 0.27 μB per formula unit (μ₀M = 0.043 T). Spins are parallel out to 2.89 Å, and opposed in all of the Fe1–Fe2 pairs at 3.45 Å and in none of the Fe2–Fe2 pairs at 3.46 Å. The moments within atomic spheres, whose radii are about 0.4 of each atom's shortest bond and so grow with it, are Fe1 −3.06, Fe2 3.05 μB.", "This is the lowest state found from 14 collinear starts. On the structure relaxed from parallel spins, rougher runs with fewer k-points give the states these energies in meV per Fe, by the share of pairs that are opposed: this order (none of Fe1–Fe1 at 2.95 Å, all of Fe1–Fe2 at 3.47 Å and all at 3.54 Å), −76; none of Fe1–Fe1 at 2.95 Å, all of Fe1–Fe2 at 3.47 Å and none at 3.54 Å, −58; none of Fe1–Fe1 at 2.95 Å, half of Fe1–Fe2 at 3.47 Å and half at 3.54 Å, −38; all of Fe1–Fe1 at 2.95 Å, half of Fe1–Fe2 at 3.47 Å and half at 3.54 Å, −15.7; parallel, 0. With each relaxed and with the full k-points, this state lies 107 meV per Fe below parallel spins. The list leaves out further states, from −37 up.", "Band gap (AM05): none, so it is a metal. The density of states at the Fermi level, averaged over about 0.1 eV, is 0.88 per eV per atom. Its spin polarisation is 12%, in favour of the minority spin."]}, "run_times": {"this_calculation": ["The learned potential PET-OMat, first guess at the structure, which DFT may not use (14 atoms): 14 s on 4 vCPUs (AMD EPYC).", "VASP, AM05 single point, 31 runs (14 atoms): from 67 s (3×3×3 k-mesh, spin-polarised, light settings) to 12 min (5×5×5 k-mesh, spin-polarised, light settings) on 16 vCPUs, summing to 1.7 h.", "VASP, AM05 single point, 21 runs (spin-polarised, light settings): from 4.2 min (28 atoms, 64 k-points) to 3.1 h (56 atoms, 48 k-points) on 32 vCPUs, summing to 6.3 h.", "The learned potential PET-OMat, finite-difference Hessian to precondition DFT's relaxation, 11 runs: from 8 s to 13 s (both of those: 14 atoms) on 4 vCPUs, summing to 1.8 min.", "VASP, AM05 relaxation, 8 runs (14 atoms, spin-polarised): from 12 min (5×5×5 k-mesh, 6 steps) to 30 min (5×5×5 k-mesh, 11 steps) on 16 vCPUs, summing to 2.3 h.", "VASP, AM05 relaxation, 3 runs (28 atoms, 72 k-points, spin-polarised): from 36 min (5 steps) to 66 min (8 steps) on 32 vCPUs, summing to 2.7 h.", "VASP, AM05 single point with band energies (14 atoms, 7×7×7 k-mesh, bands at 153 k-points, spin-polarised): 17 min on 16 vCPUs (AMD EPYC).", "Together these used 355 vCPU-hours."]}}